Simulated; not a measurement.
{"formula": "Cs3KTe2O8", "space_group": "P-3m1", "property": "refractive index and optical absorption", "method": {"name": "r²SCAN by independent particles, moved to HSE06's gap, without excitons, local fields, phonons or spin–orbit coupling", "program": "dft", "known_error": "In our tests on 54 crystals with direct gaps over 1.2 eV, it missed the refractive index measured below the gap by 3% on average, while Abbe numbers were about a quarter too high, and absorption near the edge was often only half the measured."}, "notes": ["If p, d or f levels of Te form a band edge, spin–orbit coupling mixes them, which can brighten a weak or forbidden transition, though not one that parity forbids, and can shrink the spread between polarisations.", "The remaining notes are on the crystal's structure and ground state.", "The gap in r²SCAN is typically 20 to 30% too narrow, by our tests."], "values": {"refractive_index_at_long_wavelengths": 1.67, "electronic_permittivity": 2.78, "refractive_index_at_589_nm": 1.69, "refractive_index_at_589_nm_by_polarisation": {"across c": 1.68, "along c": 1.72}, "birefringence_at_long_wavelengths": 0.035, "birefringence_at_589_nm": 0.038, "abbe_number": 39, "onset_of_direct_absorption_at_1_per_μm_eV": 5.28, "onset_above_band_gap_eV": 0.37, "onset_of_direct_absorption_at_10_per_μm_eV": 5.6, "direct_absorption_at_589_nm_per_μm": 0, "efficiency_of_an_ideal_solar_cell_0.5_μm_thick_by_direct_absorption_percent": 0.0}, "structure": {"cell": {"a": 6.557, "c": 8.414}, "sites": [["Cs", "1a", 0, 0, 0], ["Cs", "2d", "1/3", "2/3", 0.337], ["K", "1b", 0, 0, 0.5], ["Te", "2d", "1/3", "2/3", 0.7835], ["O", "2d", "1/3", "2/3", 0.9989], ["O", "6i", 0.1838, 0.8162, 0.7034]], "relaxed_in": "r²SCAN", "starting_structure": "a calculated one from the Alexandria database"}, "ground_state": {"method": "r²SCAN", "program": "dft", "energy_above_hull_meV_per_atom": 0, "magnetic_order": "none"}, "notes_on_the_results": {"notes": ["Every transition is moved up by 1.19 eV, which makes the least direct gap 4.94 eV, as in HSE06. The band gap in HSE06 is 4.91 eV, and without phonons nothing is absorbed between the two.", "The transition across r²SCAN's least direct gap, at Γ, is forbidden or nearly so: its Kane energy 2|p|²/m is under 0.01 eV. The first transition at that point whose mean Kane energy is 1 eV or more lies 0.34 eV higher.", "Direct absorption that is under 1 per μm, but can still matter in a thick piece, begins at the least direct gap of 4.94 eV.", "Some polarisation reaches 1 per μm at 5.27 eV, and at 5.38 eV all of them do, a spread of 0.11 eV. By axis, it is first reached at 5.27 eV across c and 5.38 eV along c.", "Up to 12 eV, the mean ε₂, smoothed by 0.1 eV, has peaks of 4.3 at 6.4 eV and 4.1 at 9.2 eV.", "The onsets share the error of HSE06's gap. In our tests on crystals other than halides to which it gave 4 to 6 eV, HSE06 missed 14 measured band gaps by 0.4 eV on average, nearly always too narrow, and 28 edges of absorption by as much, either way."]}, "run_times": {"this_property": ["HSE06 single point with band energies (14 atoms, 18 k-points, bands at 2 k-points): 14 s on 16 vCPUs (AMD EPYC).", "r²SCAN single point with independent-particle optics (14 atoms, 72 k-points, 117 bands, k·p interpolation between the k-points): 1.8 min on 4 vCPUs (Intel Xeon).", "r²SCAN single point with independent-particle optics (14 atoms, 72 k-points, 1 k-point for the optics, 31 empty bands): 26 s on 4 vCPUs (Intel Xeon).", "Together these used 13 vCPU-minutes."]}}